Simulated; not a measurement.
{"material": "amorphous In₀.₆Ti₀.₄O₁.₇ on GaN", "family": "amorphous insulators on GaN and silicon carbide", "design": {"channel": "GaN", "host": "In", "guest": "Ti", "share": 0.4, "nitrogen": 0}, "what": "one cell of amorphous In₀.₆Ti₀.₄O₁.₇", "formula": "In24Ti16O68", "method": "Quenched from the melt with the learned potential PET-MAD, which also gave the vibrations, and relaxed with its cell in r²SCAN (our DFT code). The gap with vibrations is from one snapshot, so its difference from the gap at rest is noisy. A gap is at Γ. It passes over one filled level for every 20 anions, and up to as many empty ones that are spread over fewer than ten atoms. The optical permittivity is from r²SCAN in VASP.", "check_against_measurements": {"summary": "Barriers for holes were compared with 18 photoemission values from three groups, mostly of simple oxides on GaN. A change of insulator within one group's values was 0.63 eV off, against 1.03 eV for predicting no change, but among the metal oxides alone it was hardly better than predicting no change. Barriers for electrons failed the same check (1.6 eV off, no better than no change), and oxynitrides, the interface's own dipole and the other properties are unchecked.", "properties": {"barrier for holes": {"bar": "missed, with an error in a change of 0.63 eV, where 0.5 was allowed and predicting no change gives 1.03", "least_change_taken_as_resolved": "0.65 eV"}}, "failed": {"barrier for electrons": "an error in a change of 1.63 eV, against a bar of 0.50 and 1.60 for predicting no change"}}, "known_limit": "Against 12 measured cases on GaN and SiC, ten of this method's conduction edges were within about 0.8 eV, as often high as low. MgO's was about 3 eV too low, and that of an oxide of Al and Ti 1.5 eV too high. So a change in the barrier for electrons between insulators was no better than predicting none.", "caveats": ["By our own rule, a cell is partly crystallised if its cations' strongest Bragg peak is over half a perfect crystal's. Glassy ones have 0.15 to 0.4 of it, and some lie between.", "The hybrid's gaps of these glasses can miss those of real films by about 2 eV either way. Silica's is 9.9 eV against a measured 8.9 (Afanas'ev and Stesmans, 2000), and MgO's barriers on GaN are 2.3 eV for holes and 0.1 for electrons, against a measured 1.2 and 2.8 (Supardan and colleagues, 2019)."], "quench_ps": 14.1, "partly_crystallised": false, "density_g_cm3": 5.35, "optical_permittivity_zz": 4.441, "gap_ev": {"r2scan": 2.669, "hse06": 3.692, "dielectric_dependent_pbe0": 4.203, "dielectric_dependent_pbe0_with_vibrations": 4.086}, "cations": {"In": {"anions_around": 5.458, "median_bond_angstrom": 2.152}, "Ti": {"anions_around": 5.25, "median_bond_angstrom": 1.9}}, "largest_force_left_ev_angstrom": 0.04, "structure_from_learned_potential": {"lattice_angstrom": [[11.304, 0.0, 0.0], [0.0, 11.304, 0.0], [0.0, 0.0, 11.304]], "sites_fractional": [["O", 0.4004, 0.4847, 0.9494], ["O", 0.6023, 0.6199, 0.2538], ["O", 0.3759, 0.0916, 0.2348], ["O", 0.8944, 0.5377, 0.4891], ["O", 0.4331, 0.7909, 0.8289], ["O", 0.6449, 0.9789, 0.946], ["Ti", 0.5, 0.4452, 0.4779], ["Ti", 0.7283, 0.3552, 0.1018], ["In", 0.6741, 0.1696, 0.8943], ["O", 0.9241, 0.005, 0.6706], ["In", 0.5956, 0.8851, 0.4906], ["O", 0.1923, 0.8377, 0.2989], ["O", 0.5971, 0.0821, 0.7463], ["Ti", 0.3043, 0.8693, 0.8821], ["Ti", 0.7218, 0.6925, 0.692], ["O", 0.6844, 0.5233, 0.7051], ["In", 0.216, 0.1461, 0.1681], ["Ti", 0.1366, 0.3796, 0.2062], ["O", 0.8748, 0.2797, 0.4865], ["O", 0.467, 0.1232, 0.544], ["In", 0.2546, 0.5395, 0.8539], ["In", 0.1222, 0.6528, 0.586], ["In", 0.467, 0.1647, 0.3684], ["O", 0.0212, 0.7918, 0.6476], ["O", 0.9059, 0.3946, 0.7347], ["O", 0.7896, 0.7185, 0.0727], ["In", 0.4245, 0.7249, 0.6526], ["O", 0.2519, 0.0184, 0.5], ["O", 0.1744, 0.2601, 0.3223], ["O", 0.1838, 0.3632, 0.8367], ["In", 0.5274, 0.4794, 0.8064], ["O", 0.4742, 0.3458, 0.3553], ["O", 0.091, 0.0736, 0.9435], ["O", 0.8124, 0.2238, 0.1586], ["Ti", 0.5511, 0.9358, 0.8088], ["O", 0.0555, 0.1879, 0.7498], ["In", 0.4457, 0.0293, 0.0695], ["O", 0.4708, 0.9147, 0.6376], ["O", 0.9696, 0.571, 0.9568], ["In", 0.7307, 0.6387, 0.4044], ["O", 0.9579, 0.8799, 0.4113], ["O", 0.467, 0.3704, 0.6167], ["O", 0.1996, 0.7245, 0.9194], ["Ti", 0.511, 0.2208, 0.6729], ["In", 0.8835, 0.8364, 0.2455], ["In", 0.6939, 0.0791, 0.1883], ["In", 0.0233, 0.7207, 0.8329], ["O", 0.658, 0.48, 0.4617], ["O", 0.949, 0.885, 0.8822], ["O", 0.4231, 0.0002, 0.8889], ["Ti", 0.334, 0.022, 0.6282], ["O", 0.0677, 0.537, 0.1845], ["In", 0.7853, 0.8665, 0.96], ["Ti", 0.9732, 0.0474, 0.8194], ["O", 0.344, 0.1636, 0.7192], ["O", 0.5807, 0.1826, 0.0673], ["O", 0.1319, 0.6038, 0.4135], ["O", 0.0819, 0.277, 0.0991], ["O", 0.6535, 0.5603, 0.9286], ["O", 0.0183, 0.1139, 0.4518], ["O", 0.7008, 0.8136, 0.3257], ["O", 0.7548, 0.3368, 0.946], ["In", 0.4318, 0.5104, 0.2316], ["In", 0.7651, 0.1401, 0.5094], ["O", 0.5729, 0.426, 0.1212], ["O", 0.4072, 0.5621, 0.4196], ["O", 0.8533, 0.6632, 0.7808], ["O", 0.0136, 0.7626, 0.1191], ["O", 0.7488, 0.9651, 0.5374], ["Ti", 0.654, 0.6152, 0.0801], ["O", 0.0024, 0.388, 0.3253], ["In", 0.1171, 0.9811, 0.3782], ["Ti", 0.9052, 0.8789, 0.5664], ["O", 0.3484, 0.6763, 0.2029], ["O", 0.1051, 0.3481, 0.569], ["Ti", 0.9428, 0.6123, 0.1076], ["O", 0.1059, 0.5662, 0.7426], ["O", 0.0742, 0.0399, 0.2025], ["O", 0.8037, 0.7451, 0.5596], ["O", 0.295, 0.9099, 0.0458], ["Ti", 0.552, 0.7909, 0.2348], ["O", 0.5296, 0.2925, 0.8411], ["O", 0.8042, 0.493, 0.1235], ["In", 0.9598, 0.1232, 0.0798], ["O", 0.241, 0.9473, 0.7558], ["Ti", 0.0433, 0.2666, 0.441], ["O", 0.6464, 0.1142, 0.361], ["O", 0.8358, 0.9726, 0.1284], ["O", 0.3867, 0.5644, 0.7234], ["O", 0.5516, 0.7338, 0.0736], ["O", 0.67, 0.2576, 0.6188], ["In", 0.2218, 0.1761, 0.8568], ["In", 0.3051, 0.7212, 0.3815], ["Ti", 0.0627, 0.3475, 0.7232], ["In", 0.4392, 0.3232, 0.0245], ["O", 0.3225, 0.1805, 0.0155], ["In", 0.821, 0.4967, 0.8628], ["O", 0.4652, 0.8287, 0.3697], ["O", 0.569, 0.9424, 0.1764], ["O", 0.8832, 0.6501, 0.2856], ["O", 0.8542, 0.1118, 0.9069], ["O", 0.6719, 0.8136, 0.7879], ["Ti", 0.9912, 0.5451, 0.3624], ["In", 0.2013, 0.7733, 0.1261], ["O", 0.5883, 0.7101, 0.5698], ["In", 0.7864, 0.4085, 0.5846], ["O", 0.2973, 0.399, 0.1643], ["O", 0.2734, 0.7521, 0.5593]]}, "structure_after_r2scan": {"lattice_angstrom": [[11.011, -0.121, 0.07], [-0.121, 11.314, -0.055], [0.07, -0.055, 11.486]], "sites_fractional": [["O", 0.3982, 0.4843, 0.9443], ["O", 0.5979, 0.6232, 0.2522], ["O", 0.3815, 0.0952, 0.2316], ["O", 0.9317, 0.538, 0.5095], ["O", 0.4278, 0.7958, 0.8237], ["O", 0.6362, 0.9761, 0.9454], ["Ti", 0.5011, 0.443, 0.483], ["Ti", 0.732, 0.3491, 0.1048], ["In", 0.6768, 0.1693, 0.8971], ["O", 0.9336, 0.0017, 0.6718], ["In", 0.5903, 0.9044, 0.4838], ["O", 0.1965, 0.8459, 0.3047], ["O", 0.6027, 0.0829, 0.7471], ["Ti", 0.2961, 0.8718, 0.8789], ["Ti", 0.7198, 0.6935, 0.6884], ["O", 0.6814, 0.5269, 0.699], ["In", 0.2199, 0.152, 0.1694], ["Ti", 0.1342, 0.3825, 0.2059], ["O", 0.8731, 0.291, 0.4778], ["O", 0.4725, 0.1192, 0.5463], ["In", 0.2519, 0.5438, 0.8513], ["In", 0.1022, 0.6341, 0.5797], ["In", 0.4618, 0.1599, 0.3749], ["O", 0.0237, 0.7879, 0.6468], ["O", 0.9025, 0.3893, 0.7334], ["O", 0.791, 0.7142, 0.0743], ["In", 0.4198, 0.7263, 0.6486], ["O", 0.248, 0.0297, 0.4993], ["O", 0.1747, 0.261, 0.3218], ["O", 0.1846, 0.3643, 0.8361], ["In", 0.5247, 0.4758, 0.8011], ["O", 0.4762, 0.3413, 0.3634], ["O", 0.0962, 0.0718, 0.9419], ["O", 0.8145, 0.2198, 0.1627], ["Ti", 0.5479, 0.9358, 0.8045], ["O", 0.0553, 0.1885, 0.752], ["In", 0.4483, 0.0324, 0.0621], ["O", 0.4652, 0.9169, 0.6362], ["O", 0.9721, 0.5738, 0.9568], ["In", 0.71, 0.6547, 0.4066], ["O", 0.959, 0.8765, 0.4126], ["O", 0.4736, 0.3686, 0.6211], ["O", 0.1974, 0.7259, 0.9119], ["Ti", 0.5219, 0.2172, 0.6719], ["In", 0.8803, 0.8335, 0.2479], ["In", 0.6921, 0.0743, 0.1952], ["In", 0.0236, 0.7231, 0.8268], ["O", 0.6639, 0.4846, 0.4605], ["O", 0.9459, 0.8836, 0.884], ["O", 0.4166, 0.0054, 0.8833], ["Ti", 0.3265, 0.0232, 0.6305], ["O", 0.0681, 0.5362, 0.1811], ["In", 0.7777, 0.863, 0.9647], ["Ti", 0.9765, 0.0425, 0.8198], ["O", 0.3432, 0.1638, 0.7171], ["O", 0.5871, 0.1853, 0.0699], ["O", 0.1402, 0.6044, 0.4008], ["O", 0.0821, 0.2764, 0.1012], ["O", 0.6548, 0.5527, 0.928], ["O", 0.997, 0.117, 0.443], ["O", 0.6948, 0.8217, 0.3215], ["O", 0.7652, 0.3351, 0.9526], ["In", 0.4333, 0.5105, 0.2426], ["In", 0.7838, 0.1357, 0.5069], ["O", 0.5744, 0.428, 0.1234], ["O", 0.4086, 0.5596, 0.4246], ["O", 0.8495, 0.6631, 0.782], ["O", 0.0155, 0.7617, 0.1283], ["O", 0.7538, 0.9629, 0.5439], ["Ti", 0.6511, 0.6081, 0.0781], ["O", 0.0018, 0.39, 0.3244], ["In", 0.1136, 0.989, 0.3771], ["Ti", 0.9099, 0.875, 0.5673], ["O", 0.36, 0.6869, 0.211], ["O", 0.1097, 0.3441, 0.568], ["Ti", 0.9418, 0.6104, 0.1053], ["O", 0.1005, 0.5582, 0.7407], ["O", 0.0761, 0.0393, 0.2011], ["O", 0.8097, 0.7367, 0.5579], ["O", 0.2964, 0.9085, 0.0433], ["Ti", 0.5359, 0.7877, 0.2274], ["O", 0.5353, 0.2909, 0.8407], ["O", 0.8066, 0.4913, 0.1263], ["In", 0.9609, 0.1164, 0.0777], ["O", 0.2317, 0.9449, 0.7517], ["Ti", 0.0435, 0.2713, 0.4383], ["O", 0.6448, 0.096, 0.3695], ["O", 0.8334, 0.968, 0.1283], ["O", 0.3872, 0.5662, 0.7218], ["O", 0.5501, 0.7267, 0.0684], ["O", 0.6786, 0.2547, 0.6143], ["In", 0.2259, 0.1823, 0.859], ["In", 0.3005, 0.724, 0.389], ["Ti", 0.0643, 0.3463, 0.7217], ["In", 0.4424, 0.33, 0.0242], ["O", 0.3257, 0.1848, 0.0164], ["In", 0.8239, 0.495, 0.8611], ["O", 0.4614, 0.8327, 0.371], ["O", 0.5622, 0.9378, 0.171], ["O", 0.8758, 0.6472, 0.297], ["O", 0.8555, 0.1071, 0.9094], ["O", 0.6701, 0.8159, 0.7838], ["Ti", 0.9912, 0.5485, 0.3619], ["In", 0.2047, 0.7818, 0.137], ["O", 0.5886, 0.7192, 0.5629], ["In", 0.7907, 0.4154, 0.5827], ["O", 0.3009, 0.4017, 0.1675], ["O", 0.2614, 0.7414, 0.5635]]}, "run_times": ["r²SCAN and HSE06 on the channel's crystal in our DFT code (4 atoms): 11 s on 16 vCPUs (Intel Xeon).", "melt, quench and vibrations of the glass with PET-MAD, 6 runs (108 atoms): 738 to 2,748 s each on 4 vCPUs (AMD EPYC, Intel Xeon).", "r²SCAN relaxation of the glass in our DFT code, 6 runs (108 atoms): 266 to 1,177 s each on 16 vCPUs (Intel Xeon).", "levels of the glass in our DFT code, once with HSE06 and twice with dielectric-dependent PBE0, 6 runs (108 atoms): 435 to 688 s each on 16 vCPUs (Intel Xeon).", "melt and quench of the insulator on the channel with PET-MAD, 10 runs (293 atoms): 1,231 to 5,311 s each on 16 vCPUs (AMD EPYC).", "r²SCAN relaxation of the stack in our DFT code, 10 runs (383 atoms): 418 to 805 s each on 16 vCPUs (Intel Xeon)."]}